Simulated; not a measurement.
{"formula": "FeSi4As4", "space_group": "P1", "property": "self-trapping of a carrier as a small polaron", "of": {"carrier": "electron"}, "method": {"name": "r²SCAN supercell at one k-point, searched from several distortions in PBEsol, with the carrier's self-interaction avoided by taking its energy from an orbital of the distorted, neutral cell and its forces from a run with a twentieth of it", "program": "VASP 6.6.1, with our DFT code for the permittivities", "known_error": "In 34 cases in oxides and halides, of which only three were free holes, it agreed with measurement on whether a carrier traps itself."}, "notes": ["A starting distortion around a single atom was calculated for Fe, and for no other element. The ions of Fe are kept low-spin, and the method hasn't been tested on them.", "Only a few of the crystal's bonds and sites were distorted, so a trap elsewhere isn't ruled out.", "The remaining notes are on the crystal's structure and ground state.", "r²SCAN puts the magnetic metals Cr, Fe and Co too low in energy beside many of their compounds, so one that has been made can seem unstable, most of all where that element is among its competing phases.", "The gap in r²SCAN is typically 20 to 30% too narrow, by our tests."], "structure": {"cell": {"a": 5.073, "b": 5.781, "c": 6.3, "alpha": 85.16, "beta": 68.42, "gamma": 70.17}, "sites": [["Fe", "1a", 0, 0, 0], ["Si", "1a", 0.2402, 0.3536, 0.4351], ["Si", "1a", 0.3345, 0.6206, 0.8926], ["Si", "1a", 0.6936, 0.7943, 0.2132], ["Si", "1a", 0.8551, 0.98, 0.7082], ["As", "1a", 0.1617, 0.0223, 0.3142], ["As", "1a", 0.3335, 0.2321, 0.7744], ["As", "1a", 0.6372, 0.4163, 0.1194], ["As", "1a", 0.7621, 0.6573, 0.5694]], "relaxed_in": "r²SCAN", "starting_structure": "a calculated one from the Alexandria database"}, "values": {"trapping_energy_eV": 0.0}, "ground_state": {"method": "r²SCAN", "program": "our DFT code", "energy_above_hull_meV_per_atom": 82, "magnetic_order": "none"}, "notes_on_the_results": {"notes": ["The supercell has 54 atoms, and its images lie 9.8 Å apart. In that cell, at one mean-value k-point, away from Γ, VASP relaxed one starting distortion with PBEsol, in which it never bound the electron, and then that one with r²SCAN. In r²SCAN, at that k-point, the undistorted cell's lowest empty orbital is 64% on Fe, 19% on As and 17% on Si, counting only what lies within spheres about the atoms, which would miss much of it if it is s-like.", "No self-trapped electron was found. From the likeliest starting structure it spread too far to count as localised in both functionals, even when the forces that it exerts on the atoms were artificially increased. So the trapping energy is given as 0. A large polaron, wider than the cell, isn't ruled out."]}, "run_times": {"this_property": ["Our DFT code, r²SCAN single point (9 atoms, 75 k-points): 14 s on 4 vCPUs (AMD EPYC).", "Our DFT code, r²SCAN DFPT Γ-point phonons, permittivity and Born charges with their ground state (9 atoms, 150 k-points, further k-points of its own for the field's response): 55 s on 16 vCPUs (AMD EPYC)."]}}